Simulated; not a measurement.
{"formula": "NaScO2", "space_group": "R-3m", "property": "orbital make-up of the electronic states", "method": {"name": "r²SCAN, with Löwdin's projections of the states", "program": "our DFT code", "known_error": "In our tests on 61 crystals, our DFT code and VASP agreed within 0.05 eV on a centre and 1 point on a share nine times in ten, but another choice of orbitals often changes a share by 10 to 60% of itself, and typically moves a centre by 0.1 eV, or by 0.3 for an early metal's d and 0.7 for a metal's p."}, "notes": ["Our DFT code projects the states on free atoms' orbitals, made orthogonal by Löwdin's method, and our own script averages over energy, so counts and shares are approximate.", "A shell's centre is the mean energy of the middle 80% of its filled states, over all its element's atoms, and its marks are the means around their 10% and 90% points. Its count includes its share of the bonds, so a formally empty shell has one too.", "What a shell has below the lowest energy that is counted, as in the 2s bands of N, O and F, is left out, so its count can be short.", "Energies are from the valence-band top, and states are counted down to −12 eV. A shell may have gaps between its marks, so its centre is a mean and needn't be a level. Weight in a distant band can pull a mark far out, and the centre too.", "The shares of the highest filled and the lowest empty state are means over any states that are degenerate with them. Those within 0.3 eV can differ, since a flatter band nearby can outweigh that state.", "The rest of the states lies in shells that aren't named, such as most elements' outer s, or in no orbital, as between the atoms. Most metals' empty p shells aren't projected on, so their neighbours' counts and shares take in part of that weight.", "The d shell of Sc is wide enough to take in part of the neighbours' states, so its weight in the filled states can be too high.", "The remaining notes are on the crystal's structure and ground state.", "The gap in r²SCAN is typically 20 to 30% too narrow, by our tests."], "caution": "The crystal's structure or ground state is in some doubt; see the notes after the results.", "structure": {"cell": {"a": 3.156, "c": 16.187}, "sites": [["Na", "3a", 0, 0, 0], ["Sc", "3b", 0, 0, 0.5], ["O", "6c", 0, 0, 0.2349]], "relaxed_in": "r²SCAN", "starting_structure": "a measured one from the Crystallography Open Database"}, "values": {"filled_shells": {"Sc 3d": {"electrons_per_atom": 1.2, "centre_eV": -2.03, "lower_mark_eV": -3.0, "upper_mark_eV": -1.1}, "O 2p": {"electrons_per_atom": 5.1, "centre_eV": -1.51, "lower_mark_eV": -2.7, "upper_mark_eV": -0.4}}, "shares_within_0.3_eV_of_the_valence_band_top_percent": {"O 2p": 97, "Sc 3d": 1, "the rest": 2}, "shares_within_0.3_eV_of_the_conduction_band_bottom_percent": {"Sc 3d": 84, "O 2p": 10, "the rest": 6}, "shares_of_the_highest_filled_state_percent": {"O 2p": 99, "the rest": 1}, "shares_of_the_lowest_empty_state_percent": {"Sc 3d": 84, "O 2p": 9, "the rest": 6}}, "ground_state": {"method": "r²SCAN", "program": "our DFT code", "energy_above_hull_meV_per_atom": 0, "magnetic_order": "none"}, "notes_on_the_results": {"notes": ["The remaining notes are on the crystal's structure and ground state.", "Learned potentials relaxed some other structures of this formula and put them higher, and DFT didn't calculate them, so one may still be lower."]}, "run_times": {"this_property": ["Our DFT code, r²SCAN single point with density of states (4 atoms, 9×9×9 k-mesh, 21×21×21 k-mesh for the density of states): 12 s on 4 vCPUs (AMD EPYC)."]}}